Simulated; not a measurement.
{"formula": "Pd6AuIn8", "space_group": "R-3", "property": "relaxed structure and formation energy", "method": {"name": "r²SCAN", "program": "dft", "known_error": "On alloys and other crystals with few anions or none in our tests, it missed measured formation enthalpies by 0.05 eV per atom and volumes by 1.5% on average. Its competing phases and elements may have used any of our builds. Put on one zero, their energies agreed within 0.13 meV per atom in nine of ten, but about one magnetic run in fifty ended in another state."}, "notes": ["A learned potential took the relaxation's first steps, and DFT finished it. No distortion of lower symmetry was looked for, except any that an order of spins or orbitals brings, so the crystal may be unstable against one.", "The values with spin–orbit coupling rest on a further run, with no atom moved. All the others leave it out.", "The hull is built from a list of measured and predicted phases of these elements, in the same method. Most of those were relaxed by a learned potential and then loosely by DFT, which in a few left the potential's cell as it was.", "In our tests the cohesive energies of 22 transition metals missed by 0.4 eV per atom on average, and a compound carries its elements' errors in proportion.", "The states at the Fermi level are averaged over about 0.1 eV.", "A label such as In1 counts that element's sites, in the structure's order.", "The formation energy is relative to fcc Pd (ferromagnetic in r²SCAN, unlike the real metal; the moments lower that metal by about 10 meV per Pd atom), fcc Au and tetragonal In.", "Our list of phases has no other structure of this formula, so none was compared."], "values": {"formation_energy_eV_per_atom": -0.509, "energy_above_hull_meV_per_atom": 21, "cohesive_energy_eV_per_atom": 3.66, "band_gap_eV": 0.0, "states_at_fermi_level_per_eV_per_atom": 0.37, "unenhanced_sommerfeld_coefficient_mJ_per_K2_per_mol_of_atoms": 0.88, "density_g_per_cm3": 9.8, "volume_Å3_per_atom": 19.81, "magnetic_order": "none", "formation_energy_with_spin_orbit_eV_per_atom": -0.507, "band_gap_with_spin_orbit_eV": 0.0, "states_at_fermi_level_with_spin_orbit_per_eV_per_atom": 0.38, "dimensions_of_bonding": 3, "is_polar": false, "nearest_neighbours_Å": {"Pd–In": 2.73, "Pd–Au": 2.82}, "neighbours": {"Pd": "7 In at 2.73 to 2.89 Å, 1 Au at 2.82 Å and 1 Pd at 3.05 Å", "Au": "6 Pd at 2.82 Å and 6 In at 3.15 Å", "In1": "6 Pd (3 at 2.73 and 3 at 2.75 Å) and 6 In (3 at 3.29 and 3 at 3.33 Å)", "In2": "5 Pd at 2.75 to 2.89 Å, 5 In at 3.07 to 3.33 Å and 1 Au at 3.15 Å"}, "lowest_mixture_of_other_formulas": [{"formula": "Pd2In3", "space_group": "P-3m1", "share_of_atoms": 0.778, "formation_energy_eV_per_atom": -0.556, "structure_is_from": "the Materials Project"}, {"formula": "Pd2AuIn", "space_group": "P4/mmm", "share_of_atoms": 0.178, "formation_energy_eV_per_atom": -0.478, "structure_is_from": "OQMD"}, {"formula": "AuIn", "space_group": "Cmcm", "share_of_atoms": 0.044, "formation_energy_eV_per_atom": -0.28, "structure_is_from": "our own calculations"}], "energy_above_that_mixture_meV_per_atom": 21}, "structure": {"cell": {"a": 7.876, "c": 16.592}, "sites": [["Pd", "18f", 0.0016, 0.3417, 0.9479], ["Au", "3a", 0, 0, 0], ["In", "6c", 0, 0, 0.3329], ["In", "18f", 0.0048, 0.3195, 0.1158]], "relaxed_in": "r²SCAN", "before_relaxation": {"source": "a calculated one from the Alexandria database", "space_group": "R-3", "cell": {"a": 7.943, "c": 16.779}, "sites": [["Pd", "18f", 0.0016, 0.342, 0.9481], ["Au", "3a", 0, 0, 0], ["In", "6c", 0, 0, 0.3325], ["In", "18f", 0.0051, 0.3193, 0.1164]]}}, "notes_on_the_results": {"notes": ["The relaxed crystal is itself among the listed phases, one from Alexandria.", "No lower state came from starting with parallel spins."]}, "run_times": {"relaxation_and_ground_state": ["The learned potential PET-MAD, first guess at the structure, which DFT may not use (15 atoms): 19 s on 4 vCPUs (AMD EPYC).", "r²SCAN single point, 2 runs (15 atoms): 9 s (5×5×5 k-mesh, light settings) and 28 s (50 k-points, spin-polarised) on 4 vCPUs.", "r²SCAN single point, 3 runs (15 atoms): from 7 s (5×5×5 k-mesh, spin-polarised, light settings) to 32 s (324 k-points) on 16 vCPUs, summing to 61 s.", "r²SCAN relaxation, 2 runs (15 atoms, 4 steps): 15 s (162 k-points) and 28 s (324 k-points) on 16 vCPUs.", "r²SCAN single point with band energies (15 atoms, 162 k-points, bands at 145 k-points): 28 s on 16 vCPUs (Intel Xeon).", "r²SCAN single point with density of states (15 atoms, 4×4×4 k-mesh, 8×8×8 k-mesh for the density of states): 8 s on 16 vCPUs (AMD EPYC).", "r²SCAN+SOC single point with density of states (15 atoms, 4×4×4 k-mesh, 8×8×8 k-mesh for the density of states): 69 s on 16 vCPUs (Intel Xeon).", "Together these used 59 vCPU-minutes."]}}